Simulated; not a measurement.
{"formula": "Cu2TiS3", "space_group": "C2/m", "property": "spin–orbit splittings at the band edges", "method": {"name": "r²SCAN with spin–orbit coupling", "program": "dft", "known_error": "In our tests on 11 semiconductors with no atom heavier than tellurium, r²SCAN's split-off energies were typically 5% under the measured ones (in Carrier and Wei, arXiv:cond-mat/0403409), while its gaps are usually too narrow, and its spin splittings have had only one test against measurement (Sakano et al., arXiv:1205.3005)."}, "notes": ["The bands, and so the gap, were made self-consistent with spin–orbit coupling, with no atom moved.", "The crystal has an inversion, which with time reversal keeps every level twofold, so no band's spins are split.", "Coordinates of k are in the reciprocal axes of the conventional cell.", "The remaining notes are on the crystal's structure and ground state.", "r²SCAN puts Cu's and Ag's filled d levels too high, so such a compound's gap is typically 0.6 to 1.1 eV too narrow, and can close."], "structure": {"cell": {"a": 17.871, "b": 3.605, "c": 6.39, "beta": 93.38}, "sites": [["Cu", "4i", 0.0383, 0, 0.1761], ["Cu", "4i", 0.2952, 0, 0.5455], ["Ti", "4i", 0.3513, 0, 0.946], ["S", "4i", 0.0917, 0, 0.8541], ["S", "4i", 0.2424, 0, 0.2132], ["S", "4i", 0.4179, 0, 0.6464]], "relaxed_in": "r²SCAN", "starting_structure": "a calculated one from the Alexandria database"}, "values": {"r²SCAN_gap_without_the_coupling_eV": 0.41, "r²SCAN_gap_with_the_coupling_eV": 0.41, "valence_top_at": "near k = (0.01, 0.15, 0)", "conduction_bottom_at": "zone-boundary point k = (0, 0, 0.5)", "valence_spin_splitting_meV": 0, "valence_spin_splitting_coefficient_α_eV_Å": 0, "conduction_spin_splitting_meV": 0, "conduction_spin_splitting_coefficient_α_eV_Å": 0}, "ground_state": {"method": "r²SCAN", "program": "dft", "energy_above_hull_meV_per_atom": 20, "magnetic_order": "none"}, "notes_on_the_results": {"notes": ["Without the coupling, neither edge is a threefold level that lies clear of the other bands, so no split-off energy is given."]}, "run_times": {"this_property": ["r²SCAN+SOC single point with band energies (12 atoms, 100 k-points, with a search for the band edges over many further k-points): 16 s on 16 vCPUs (AMD EPYC)."]}}